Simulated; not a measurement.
{"step": "CH3C(O)CC(CH3)O* → CH3CCC(CH3)O* + O*", "face": "Mo(110)", "about": "Part of a network of reactions for the thermal atomic layer deposition of Mo on itself. The slab was cut from the crystal at rev-vdW-DF2's lattice (a = 3.149 Å), and is 6.7 Å thick, with its lowest 50% of atoms held. In rev-vdW-DF2's tests of this slab with Cl, CO and an adatom, a finer k-mesh than the energies' moved an energy of adsorption by up to 0.03 eV (1.5%), a wider cell (where the site was the same) by 0.02 eV (0.8%), and more held layers by 0.02 eV (0.9%), where the percentages are of those energies' mean size. ", "method": "Plane-wave PAW DFT in our DFT code. rev-vdW-DF2 made the structures and vibrations, from starts that learned potentials proposed, and r²SCAN+rVV10, optB88-vdW and RPBE are single points on those structures. optB88-vdW is close kin to rev-vdW-DF2, so their agreement shows little, and RPBE has no dispersion, so it binds large fragments too weakly. A star marks what is adsorbed. Each fragment is alone in its cell on a clean face, where a film that grows is crowded and rough. Energies are electronic, with no zero-point energy unless they say so. The slab is Mo64, with its lowest 32 atoms held, in a cell of 1.12 nm² by 25 Å, with a dipole correction. Its k-mesh is 2×2 shifted for structures and 3×3 for energies, which are extrapolated from a Gaussian smearing of 0.2 eV. Each energy had a search for lower electronic states. rev-vdW-DF2's also tested for a magnet, and the other methods have spin only where it found one. Wavenumbers are with the slab held still, so by the reduced mass the stretch of a bond to one of its atoms is too low, by up to about half where that atom is much the lighter. Reactants and products are each at their lowest found, and apart, from runs that aren't among those timed here. Atoms count as bonded within 1.22 times the sum of their covalent radii plus 0.1 Å, and hollows of different stacking aren't told apart.", "search": "The learned potential PET-MAD began 18 scans and 40 guesses with the bonds half made, and refined the lowest, which it also tried at 24 other places. Another learned potential climbed from 32 copies of the lowest tops. DFT tried 4 of the lowest paths, and a lower one may exist. Moves between sites and conformers are taken to be faster than the step. One calculator jumped between all these structures, which is the likely cause of any warning on its trajectory's energy.", "known_errors": ["Against 15 barriers of small molecules on Ru, Rh, Ir and NiAl, derived from measurements (three are those of functionals that match molecular beams, one of them RPBE), the mean absolute error was 0.41 eV (46% of the mean size) in rev-vdW-DF2, 0.50 (55%) in r²SCAN+rVV10, 0.35 (39%) in optB88-vdW and 0.16 (18%) in RPBE. On average rev-vdW-DF2 put the 7 from the gas 0.56 eV (77%) too low, the 5 splittings on the surface 0.29 eV (31%) too low and the 3 recombinations 0.28 eV (22%) too high. In rev-vdW-DF2, 29 differences between them of over 0.2 eV (0.87 on average) were 58% off, and 86% had the right sign. So rev-vdW-DF2 missed our pass mark (0.2 eV and 25%, with differences under 50% off and 85% right in sign). RPBE met it. Trends between faces are barely tested. No measured case had a halogen, a precursor or a large ligand, or was on Mo or a silicide.", "A random 162 steps were searched again on PET-MAD alone, about three times as hard and from another seed. In rev-vdW-DF2 its top was over 0.1 eV lower (about 14% of a typical barrier) in 24, and that much higher in 11. Only 10 of the lower ones were converged saddles that lead to the products, and those were at most 0.5 eV lower.", "As a test of the program alone, VASP made r²SCAN+rVV10 single points on the same structures for 1099 steps of smaller fragments without spin. Its barriers differed from our DFT code's by a mean 0.004 eV (0.6% of their mean size), and by at most 0.03."], "outcome": "The top is a saddle that was converged on DFT's forces, with a negative curvature along its mode. DFT relaxations from its two sides gave the structures before and after it. Those could stop at 0.05 eV/Å, so either may be a shelf and no true minimum.", "top_above_the_reactants_eV": {"rev-vdW-DF2": 0.3, "r²SCAN+rVV10": 0.22, "optB88-vdW": 0.32, "RPBE": 0.47, "range": "0.25 eV, 76% of their mean size (0.10 eV without RPBE)"}, "reaction_energy_eV": {"rev-vdW-DF2": -1.7, "r²SCAN+rVV10": -1.89, "optB88-vdW": -1.67, "RPBE": -1.64, "range": "0.25 eV, 14% of their mean size (0.22 eV without RPBE)", "signs": "agree"}, "rates": {"about": "By transition-state theory, at kT/h over the highest in free energy of the top and the two sides, with no tunnelling, diffusion or count of equivalent paths. Where two fragments meet, a constant is per site, and is to be multiplied by both coverages. The adsorbate's atoms vibrate harmonically on a rigid slab, with imaginary modes and those under 50 cm⁻¹ raised to that, which understates the entropy of what is loosely bound.", "°C": [200, 300, 400], "forward": {"rev-vdW-DF2_zero_point_change_to_the_top_eV": -0.06, "rev-vdW-DF2_prefactor_over_the_top_at_300_°C_per_s": "3.2e+12", "log10_rate_constant_per_s": {"rev-vdW-DF2": [9.8, 10.3, 10.7], "r²SCAN+rVV10": [10.7, 11.1, 11.3], "optB88-vdW": [9.7, 10.2, 10.6], "RPBE": [8.0, 8.9, 9.4], "range": [2.7, 2.2, 1.9], "range_without_RPBE": [1.0, 0.9, 0.7]}}, "backward": {"rev-vdW-DF2_zero_point_change_to_the_top_eV": 0.0, "rev-vdW-DF2_prefactor_over_the_top_at_300_°C_per_s": "5.7e+12", "log10_rate_constant_per_s": {"rev-vdW-DF2": [-8.6, -4.9, -2.2], "r²SCAN+rVV10": [-9.7, -5.8, -3.0], "optB88-vdW": [-8.5, -4.8, -2.1], "RPBE": [-9.7, -5.8, -3.0], "range": [1.2, 1.0, 0.9], "range_without_RPBE": [1.2, 1.0, 0.9]}}}, "in_rev-vdW-DF2": {"apart": {"CH3C(O)CC(CH3)O*": "C to 1 Mo (×2); O to 2 Mo (×2); C to 2 Mo", "CH3CCC(CH3)O*": "C to 3 Mo (×2); C to 1 Mo; O to 3 Mo", "O*": "O to 3 Mo"}, "along_the_path": {"before": {"eV_against_the_top_on_the_structures_mesh": -0.29, "parting_C5–O6_Å": 1.45, "bonded": "C to 2 Mo (×3); O to 3 Mo; O to 2 Mo"}, "top": {"eV_against_the_top_on_the_structures_mesh": 0.0, "parting_C5–O6_Å": 1.88, "bonded": "C to 2 Mo (×3); O to 3 Mo; O to 2 Mo"}, "after": {"eV_against_the_top_on_the_structures_mesh": -0.49, "parting_C5–O6_Å": 2.55, "bonded": "C to 2 Mo (×3); O to 3 Mo; O to 2 Mo"}}, "at_the_top": {"bonds_to_the_slab_Å": {"C5–Mo(s)": [2.3, 2.3], "O6–Mo(s)": [2.02, 2.14, 2.2], "C7–Mo(s)": [2.14, 2.25], "C8–Mo(s)": [2.52, 2.64], "O13–Mo(s)": [2.15, 2.16]}, "own_bonds_Å": {"C1–C5": 1.5, "C5–C7": 1.43, "C7–C8": 1.42, "C8–C9": 1.51, "C8–O13": 1.38}, "bader_charge_e": -2.15, "bader_charges_e": {"C1": 0.04, "C5": -0.21, "O6": -1.0, "C7": -0.43, "C8": 0.39, "C9": 0.04, "O13": -1.11}, "work_function_eV": {"clean": 4.84, "with_it": 4.18}, "d_band_centre_of_the_bonded_atoms_when_clean_eV": -0.21, "largest_move_of_a_slab_atom_Å": 0.18, "wavenumbers_cm-1": "370i 110 123 135 159 172 219 238 256 259 282 346 378 409 482 522 547 650 741 896 945 984 994 1045 1143 1192 1330 1352 1371 1391 1416 1420 1429 2920 2922 2985 2998 3000 3052", "structure_Å": "C1 0.00 0.00 3.12; H2 -0.46 0.97 3.38; H3 1.08 0.19 2.99; H4 -0.14 -0.70 3.96; C5 -0.62 -0.51 1.86; O6 0.52 -1.91 1.35; C7 -1.84 -1.26 1.72; C8 -3.11 -0.76 2.11; C9 -3.39 0.12 3.30; H10 -2.64 0.91 3.42; H11 -3.40 -0.49 4.22; H12 -4.37 0.60 3.19; O13 -4.21 -1.47 1.70; Mo(s) -1.92 0.09 0.06; Mo(s) 0.80 -0.12 0.08; Mo(s) -1.08 -2.68 0.15; Mo(s) 1.82 -2.71 0.02; Mo(s) -4.69 -0.11 0.10; Mo(s) -3.69 -2.76 0.05"}}, "run_times": ["a search for a fragment's poses with the learned potential PET-MAD (77 atoms): 425 s on 16 vCPUs (AMD EPYC).", "a search for a step's saddles with the learned potential PET-MAD (77 atoms): 610 s on 16 vCPUs (AMD EPYC).", "rev-vdW-DF2 search for a saddle and its ends in our DFT code, with the learned potential PET-MAD choosing the steps, 2 runs (77 atoms): 553 to 1,274 s each on 16 vCPUs (AMD EPYC).", "rev-vdW-DF2 relaxation of a slab in our DFT code (64 atoms): 29 s on 16 vCPUs (AMD EPYC).", "rev-vdW-DF2 single point on a slab in our DFT code, with a search for lower electronic states, 3 runs (64 to 77 atoms): 20 to 318 s each on 16 vCPUs (AMD EPYC).", "r²SCAN+rVV10 single point on a slab in our DFT code, with a search for lower electronic states, 2 runs (64 to 77 atoms): 166 to 230 s each on 16 vCPUs (AMD EPYC).", "optB88-vdW single point on a slab in our DFT code, with a search for lower electronic states, 2 runs (64 to 77 atoms): 41 to 85 s each on 16 vCPUs (AMD EPYC).", "RPBE single point on a slab in our DFT code, with a search for lower electronic states, 2 runs (64 to 77 atoms): 45 to 73 s each on 16 vCPUs (AMD EPYC).", "searches for saddles and their ends with a learned potential, and not DFT (77 atoms): 17 s on one shared H100.", "rev-vdW-DF2 force constants of an adsorbate by finite differences in our DFT code, 3 runs (77 atoms): 484 to 708 s each on 16 vCPUs (AMD EPYC)."]}